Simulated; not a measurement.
{"formula": "TaRhSn", "space_group": "F-43m", "property": "surface energy and band edges", "of": {"face": "(3 3 1)", "terminations": ["Sn, with Rh at 0.35 Å beneath it as cut", "Ta, with Rh at 0.35 Å beneath it as cut"]}, "method": {"name": "r²SCAN on a slab, with HSE06 for the band edges that are marked so", "program": "dft", "known_error": "In our tests on ten faces, ionisation energies were on average 0.4 eV off in HSE06 and 0.8 in r²SCAN, and up to 1.1 and 1.7 too low (MgO), and seven faces' affinities 0.3 and 0.4 eV off on average, and up to 0.9 and 1.2; the surface energy is untested."}, "notes": ["The band edges given are the crystal's own.", "The surface stress is rough: in our test on one face of a metal, it went from 0.8 to 1.9 N/m with the mesh and the thickness.", "The cut breaks 17.0 Ta–Sn (3.08 Å), 7.3 Rh–Sn (2.67 Å) and 7.3 Ta–Rh (2.67 Å) bonds per nm², for the two new faces together.", "The slab's two sides differ, so its energy and stress are their means, and any pair of numbers is in the order of the terminations.", "The slab is bare and stoichiometric. A learned potential (PET-OMat) chose its cut and starting positions, from which r²SCAN relaxed it, with its middle held. A reconstruction may have been missed.", "The remaining notes are on the crystal's structure and ground state.", "In an intermetallic compound, boride, carbide or silicide of a transition metal, the gap in r²SCAN can be too wide as well as too narrow.", "With spin–orbit coupling a gap in r²SCAN is usually too narrow, so it needn't be nearer the real one than the gap without."], "caution": "Some of these results are doubtful; see the notes after them.", "values": {"mean_surface_energy_J_per_m2": 2.3, "ionisation_energy_eV": [4.88, 4.61], "electron_affinity_eV": [3.66, 3.39], "ionisation_energy_hse06_eV": [4.94, 4.59], "electron_affinity_hse06_eV": [3.32, 2.97], "work_function_eV": [4.48, 4.2], "mean_tensile_surface_stress_averaged_over_directions_N_per_m": 1.5, "outer_atoms_move_out_from_slab_middle_A": [{"Sn": -0.12}, {"Ta": -0.28}]}, "structure": {"cell": {"a": 6.155}, "sites": [["Ta", "4a", 0, 0, 0], ["Rh", "4c", 0.25, 0.25, 0.25], ["Sn", "4b", 0.5, 0.5, 0.5]], "relaxed_in": "r²SCAN", "starting_structure": "a calculated one from the Materials Project", "slab": {"atoms": 42, "thickness_A": 19.8, "surface_cell": {"a": 4.35, "b": 9.73, "gamma": 77.1}}}, "ground_state": {"method": "r²SCAN", "program": "dft", "energy_above_hull_meV_per_atom": 0, "magnetic_order": "none"}, "notes_on_the_results": {"notes": ["The slab has next to no gap, because its faces have states of their own or charge passes between them. Moments or a larger reconstruction could open a gap and lower the energy.", "The band edges in HSE06 rest on its gap for the crystal, of 1.62 eV. In our tests on eight semiconductors of Ru or Ir, HSE06's gaps were 0.3 eV wider than measured on average, and r²SCAN's were the nearer in six.", "HSE06 was run on a mesh that is coarse for a slab with no gap, so its band edges are less sure.", "The values leave out spin–orbit coupling, which takes the crystal's gap from 1.22 to 1.12 eV, and can move both band edges.", "Another cut of this face gives 2.32 J/m², as the mean of its two sides."]}, "run_times": {"this_property": ["The learned potential PET-OMat, first guess at the structure, which DFT may not use (3 atoms): 7 s on 4 vCPUs (Intel Xeon).", "The learned potential PET-OMat, screening and relaxations of candidate slabs, 5 runs (at most 128 atoms): from 29 s (1 face) to 64 s (7 faces) on 16 vCPUs (Intel Xeon), summing to 3.4 min.", "r²SCAN relaxation in a fixed cell, 4 runs (cell with vacuum): from 31 s (21 atoms, 12 k-points, 5 steps) to 88 s (30 atoms, 36 k-points, 6 steps) on 4 vCPUs, summing to 3.9 min.", "r²SCAN relaxation in a fixed cell (21 atoms, 54 k-points, cell with vacuum, 5 steps): 4 s on one H100 GPU.", "r²SCAN relaxation in a fixed cell (30 atoms, 36 k-points, cell with vacuum, 5 steps): 75 s on 16 vCPUs (AMD EPYC).", "r²SCAN single point, 3 runs: from 29 s (3 atoms, 3,588 k-points) to 43 s (30 atoms, 81 k-points, cell with vacuum) on 16 vCPUs (AMD EPYC), summing to 1.7 min.", "r²SCAN single point, 3 runs: from 46 s (3 atoms, 3,510 k-points) to 75 s (3 atoms, 3,211 k-points) on 4 vCPUs, summing to 3.1 min.", "r²SCAN single point (30 atoms, 78 k-points, cell with vacuum): 5 s on one H100 GPU.", "r²SCAN relaxation in a fixed cell, 6 runs (cell with vacuum): from 36 s (42 atoms, 36 k-points, 5 steps) to 9.4 min (84 atoms, 20 k-points, 7 steps) on 16 vCPUs, summing to 23 min.", "r²SCAN single point, 15 runs: from 9 s (18 atoms, 169 k-points, cell with vacuum) to 12 min (84 atoms, 42 k-points, cell with vacuum) on 16 vCPUs, summing to 41 min.", "r²SCAN single point, 7 runs: from 5 s (6 atoms, 128 k-points) to 74 s (30 atoms, 16 k-points, cell with vacuum) on 4 vCPUs (Intel Xeon), summing to 3.1 min.", "r²SCAN single point with band energies, 2 runs (bands at 26 k-points, cell with vacuum): 2.8 min (30 atoms, 117 k-points) and 3.8 min (42 atoms, 78 k-points) on 16 vCPUs (Intel Xeon).", "r²SCAN single point with band energies, 2 runs (3 atoms, bands at 1 k-point): 4 s (6×6×6 k-mesh) and 4 s (5×5×5 k-mesh) on 4 vCPUs (Intel Xeon).", "HSE06 single point with band energies (3 atoms, 6×6×6 k-mesh, bands at 1 k-point): 16 s on 16 vCPUs (AMD EPYC).", "HSE06 single point, 4 runs (cell with vacuum): from 85 s (21 atoms, 20 k-points) to 18 min (60 atoms, 9 k-points) on 16 vCPUs (Intel Xeon), summing to 28 min.", "Together these used 29 vCPU-hours and 9 s of an H100.", "These runs were for 6 cuts of its faces together."]}}